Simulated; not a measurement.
{"material": "amorphous SiO₂/largely crystalline HfO₂ with an oxide layer of 75% Dy and 25% Cs", "family": "dipole layers between amorphous silica and largely crystalline hafnia", "design": {"dopant": "Dy", "codopant": "Cs", "share": 25}, "added_cations_1e14_per_cm2": {"Cs": 1.81, "Dy": 5.44}, "method": "Learned potentials made this structure. NEP89 quenched the two films, and PET-MAD relaxed them, and then, with every mass set to 25 u, melted the middle of the stack at 5000 K, held it at 3200 K for 4.5 ps, cooled it to 1400 K in 9 ps and then to 100 K, and relaxed it. r²SCAN in our DFT code at 500 eV (PAW, Γ point, dipole correction) then relaxed it for up to 12 steps, towards 0.12 eV/Å. Atoms tagged 0 stayed where the potentials put them, and those tagged 2 moved as one body. The undoped stacks' and crystalline oxides' values were calculated beforehand in our DFT code, with the same PAW files. A threshold shift is the vacuum step of a blank, which is the same stack with a layer of HfO₂, less this stack's. The learned potential is poor for open 4f shells, so it melted Y in place of Dy, and only the DFT relaxation tells the two apart. There Dy is trivalent, with its 4f electrons held in the core, so their levels are left out of the gap.", "check_against_measurements": "This method missed its check: for six elements, differences between mean shifts were 0.32 V off, where 0.25 was allowed and predicting no change gives 0.44. That supports a large change's direction, and not its size. The other quantities are unchecked. No measured shift was compared for Cs. Measured with Dy alone, in other stacks: about −0.25 V from a 1 nm cap, of which an unknown share reached the interface (Van Elshocht et al., Journal of Vacuum Science and Technology B 27, 209, 2009).", "limits": "There is no silicon channel, gate metal or fixed charge, and the layer was put at the interface by hand. The potentials have no explicit long-range electrostatics. PET-MAD's energies favour large dipoles more than r²SCAN's do, so it probably exaggerates differences between layers. The slab's free faces can set its gap. The melt's height is fixed by an assumed volume for each oxide, which the added thickness mostly repeats.", "note": "This is one small glass. Its step scatters from glass to glass by 0.6 to 1.2 V, depending on the layer, so only the mean of many is a prediction. A state's shares are as our DFT code divides it among the atoms, and another division would give other shares.", "caution": "Some of these results are doubtful; see the notes after them.", "zero_of_the_shifts": "The blank only adds HfO₂ to HfO₂, which should shift nothing, yet its vacuum step lies 0.26 ± 0.05 V from that of the stack with no layer, for an unknown cause. So the zero of these shifts is unsure by about that much, and those from the blank were mostly more negative than the measured ones.", "threshold_shift_of_all_cells_V": {"mean": -0.76, "standard_error": 0.079, "cells": 125, "mean_from_the_stack_with_no_layer": -0.489}, "r2SCAN": {"vacuum_step_hafnia_less_silica_eV": -1.029, "slab_gap_eV": 4.03, "highest_filled_state_shares": {"O": 0.94, "Si": 0.0, "Hf": 0.01, "Dy": 0.05, "Cs": 0.0}, "lowest_empty_state_shares": {"O": 0.4, "Si": 0.0, "Hf": 0.6, "Dy": 0.0, "Cs": 0.0}, "threshold_shift_V": 0.079, "largest_force_left_eV_per_angstrom": 0.095, "dopants": {"Cs": {"effective_coordination_number": 8.32, "oxygen_bond_angstrom": 3.259, "share_of_its_oxygens_on_Si": 0.5, "share_of_its_oxygens_on_Hf": 0.5}, "Dy": {"effective_coordination_number": 4.88, "oxygen_bond_angstrom": 2.226, "share_of_its_oxygens_on_Si": 0.44, "share_of_its_oxygens_on_Hf": 0.59}}, "Si_O_Si_bridges": 43, "oxygens_on_one_Si": 10, "O_O_bonds": 0}, "structure_from_the_learned_potentials": {"cell_angstrom": [10.5, 10.5, 29.0], "elements": "O O O O Si O O Si O O O Si O O Si O O Si O O O O O O O O O O Si O Si O Si O O Si O Si O O O O Si O Si O O Si O O Si Si Si O O Si O O O O O Si Si O Si Si O Si Si Si O O O O O O O O O O Hf Hf Hf Hf Hf O Hf O O Hf Hf O O O O O O O O Hf O O O Hf Hf O Hf O O Hf Hf O Hf O O Hf O O O O O O Hf O O Hf Hf Hf O O Hf Hf Hf O Hf O O O O O O O O O O O Dy O O Dy O Cs Dy Dy O O Dy O O Cs O Dy", "tags": "010000101011000010001100101101100111011101101010101010001111111000110110212121212221211122121222221122121221111222212111122112112111222211111221111111111111111111", "positions_angstrom": [[1.927, 1.31, 7.453], [8.898, 0.008, 11.338], [3.949, 4.829, 5.681], [0.362, 1.265, 5.332], [1.901, 1.433, 5.82], [4.692, 8.739, 5.197], [4.246, 4.638, 14.318], [2.369, 4.428, 5.811], [2.061, 3.986, 11.287], [0.579, 6.617, 7.255], [8.001, 6.006, 12.076], [8.18, 3.624, 15.766], [9.398, 4.539, 7.032], [5.057, 4.369, 7.882], [8.849, 8.543, 5.877], [2.846, 0.21, 5.305], [0.962, 1.706, 12.049], [0.757, 1.27, 8.569], [10.086, 7.746, 5.156], [2.122, 8.178, 5.676], [7.629, 9.199, 9.503], [8.575, 6.483, 9.554], [7.41, 8.107, 5.244], [7.438, 3.297, 8.258], [3.435, 1.552, 10.946], [5.612, 6.641, 6.491], [5.03, 8.188, 9.662], [0.665, 9.308, 12.131], [5.364, 5.053, 6.451], [9.027, 3.958, 10.969], [5.638, 3.83, 14.297], [6.166, 9.104, 7.315], [8.04, 3.655, 6.781], [5.311, 2.697, 9.765], [0.361, 5.083, 9.375], [8.743, 8.059, 9.065], [9.86, 1.13, 7.764], [1.961, 2.346, 10.978], [2.371, 6.509, 10.642], [1.2, 2.491, 9.524], [2.357, 2.89, 5.258], [6.648, 8.806, 11.794], [6.49, 5.36, 11.749], [6.804, 4.389, 5.97], [1.34, 5.325, 10.683], [1.598, 4.3, 7.267], [4.007, 8.677, 12.149], [5.981, 8.136, 6.008], [6.305, 0.728, 11.068], [1.528, 5.65, 5.057], [4.924, 1.251, 10.283], [9.491, 1.085, 6.177], [6.101, 3.84, 9.024], [8.904, 10.156, 5.726], [3.611, 9.394, 7.503], [0.962, 7.053, 5.738], [5.514, 2.31, 14.722], [10.014, 8.455, 9.962], [6.453, 4.9, 10.196], [0.708, 0.092, 9.692], [5.408, 6.546, 11.861], [7.369, 9.983, 10.927], [5.226, 8.085, 11.316], [8.875, 8.168, 7.451], [4.966, 9.235, 8.394], [0.256, 5.11, 7.77], [0.034, 5.972, 11.614], [9.076, 5.558, 10.85], [3.306, 9.262, 5.904], [10.38, 9.783, 10.836], [4.89, 0.206, 9.076], [8.444, 2.309, 5.957], [2.503, 6.679, 23.881], [2.468, 0.36, 20.282], [2.499, 1.43, 23.884], [0.422, 3.987, 13.739], [6.001, 9.119, 23.94], [9.356, 2.863, 19.727], [4.248, 1.469, 21.93], [7.854, 5.527, 18.286], [9.502, 5.308, 22.41], [4.252, 2.722, 23.514], [0.752, 7.971, 23.512], [9.572, 4.34, 18.236], [7.75, 7.972, 23.511], [0.683, 0.293, 18.336], [0.715, 6.928, 19.828], [9.521, 0.344, 20.338], [7.75, 1.472, 21.929], [0.752, 2.721, 23.512], [0.76, 1.762, 19.747], [2.502, 9.12, 23.943], [9.516, 8.082, 20.249], [0.753, 4.193, 22.124], [0.747, 1.471, 21.928], [2.502, 3.871, 23.941], [9.5, 6.676, 23.882], [7.749, 6.722, 21.927], [4.152, 5.57, 18.21], [2.37, 9.552, 18.491], [6.0, 6.678, 23.882], [9.502, 3.867, 23.935], [4.06, 0.341, 18.278], [2.504, 0.058, 22.415], [9.44, 9.508, 18.825], [6.001, 1.429, 23.884], [6.001, 5.308, 22.411], [10.086, 7.563, 15.328], [9.54, 5.528, 20.213], [7.866, 6.785, 19.81], [2.286, 4.1, 14.597], [7.751, 9.445, 22.124], [6.001, 0.058, 22.414], [9.502, 9.116, 23.935], [6.002, 3.87, 23.938], [7.728, 1.682, 19.824], [4.249, 6.719, 21.925], [7.662, 8.382, 18.547], [4.902, 8.26, 18.789], [2.542, 2.856, 19.919], [6.017, 5.853, 20.23], [4.251, 4.193, 22.124], [4.251, 7.97, 23.512], [5.987, 0.308, 20.204], [4.12, 2.929, 17.843], [7.752, 2.722, 23.512], [6.078, 9.767, 18.265], [4.215, 1.712, 19.746], [4.251, 9.443, 22.125], [2.424, 5.513, 20.205], [2.482, 4.276, 18.337], [4.158, 6.777, 19.8], [9.503, 0.058, 22.412], [0.755, 9.444, 22.125], [2.502, 5.308, 22.412], [7.751, 4.194, 22.123], [6.072, 2.835, 19.656], [5.741, 10.15, 16.425], [9.38, 4.712, 16.057], [2.469, 8.043, 19.841], [0.766, 3.096, 18.139], [9.502, 1.426, 23.884], [0.75, 6.719, 21.927], [0.699, 5.699, 18.212], [2.204, 4.889, 16.379], [7.928, 0.394, 18.31], [1.341, 7.092, 16.347], [2.562, 2.247, 15.145], [0.507, 8.3, 18.221], [2.103, 7.742, 12.351], [6.717, 4.465, 15.463], [0.29, 0.25, 15.078], [9.62, 2.673, 12.604], [9.941, 5.948, 14.041], [1.712, 6.399, 14.089], [7.956, 3.087, 17.314], [4.266, 1.333, 16.132], [8.528, 2.675, 14.53], [6.294, 4.159, 12.81], [5.186, 7.61, 15.087], [2.609, 8.905, 16.646], [5.996, 4.329, 18.047]]}, "structure_after_r2SCAN": {"cell_angstrom": [10.5, 10.5, 29.0], "elements": "O O O O Si O O Si O O O Si O O Si O O Si O O O O O O O O O O Si O Si O Si O O Si O Si O O O O Si O Si O O Si O O Si Si Si O O Si O O O O O Si Si O Si Si O Si Si Si O O O O O O O O O O Hf Hf Hf Hf Hf O Hf O O Hf Hf O O O O O O O O Hf O O O Hf Hf O Hf O O Hf Hf O Hf O O Hf O O O O O O Hf O O Hf Hf Hf O O Hf Hf Hf O Hf O O O O O O O O O O O Dy O O Dy O Cs Dy Dy O O Dy O O Cs O Dy", "tags": "010000101011000010001100101101100111011101101010101010001111111000110110212121212221211122121222221122121221111222212111122112112111222211111221111111111111111111", "positions_angstrom": [[1.927, 1.31, 7.453], [8.859, 0.08, 11.3], [3.949, 4.829, 5.681], [0.362, 1.265, 5.332], [1.901, 1.433, 5.82], [4.692, 8.739, 5.197], [3.996, 4.679, 13.928], [2.369, 4.428, 5.811], [1.969, 4.004, 11.347], [0.579, 6.617, 7.255], [7.931, 6.024, 11.978], [7.857, 3.621, 15.495], [9.398, 4.539, 7.032], [5.057, 4.369, 7.882], [8.849, 8.543, 5.877], [2.846, 0.21, 5.305], [0.811, 1.717, 11.962], [0.757, 1.27, 8.569], [10.086, 7.746, 5.156], [2.122, 8.178, 5.676], [7.6, 9.268, 9.468], [8.52, 6.526, 9.474], [7.41, 8.107, 5.244], [7.438, 3.297, 8.258], [3.377, 1.589, 10.938], [5.612, 6.641, 6.491], [5.035, 8.171, 9.632], [0.611, 9.371, 12.106], [5.364, 5.053, 6.451], [8.887, 3.971, 10.811], [5.339, 3.807, 13.971], [6.166, 9.104, 7.315], [8.04, 3.655, 6.781], [5.313, 2.711, 9.788], [0.317, 5.039, 9.36], [8.699, 8.108, 9.05], [9.86, 1.13, 7.764], [1.887, 2.358, 10.976], [2.313, 6.5, 10.569], [1.186, 2.514, 9.498], [2.357, 2.89, 5.258], [6.653, 8.819, 11.755], [6.415, 5.408, 11.631], [6.804, 4.389, 5.97], [1.264, 5.338, 10.673], [1.598, 4.3, 7.267], [3.999, 8.771, 12.071], [5.981, 8.136, 6.008], [6.262, 0.752, 11.088], [1.528, 5.65, 5.057], [4.88, 1.271, 10.298], [9.491, 1.085, 6.177], [6.094, 3.836, 9.006], [8.904, 10.156, 5.726], [3.611, 9.394, 7.503], [0.962, 7.053, 5.738], [5.157, 2.268, 14.249], [9.953, 8.5, 9.971], [6.402, 5.002, 10.075], [0.718, 0.084, 9.67], [5.356, 6.598, 11.823], [7.334, 10.028, 10.903], [5.217, 8.134, 11.28], [8.875, 8.168, 7.451], [4.966, 9.235, 8.394], [0.256, 5.11, 7.77], [-0.076, 6.008, 11.494], [8.996, 5.562, 10.729], [3.306, 9.262, 5.904], [10.335, 9.842, 10.814], [4.871, 0.203, 9.101], [8.444, 2.309, 5.957], [2.186, 6.94, 23.341], [2.143, 0.58, 19.744], [2.181, 1.69, 23.344], [0.076, 4.06, 13.472], [5.683, 9.38, 23.399], [9.086, 3.125, 19.338], [3.93, 1.73, 21.389], [7.525, 5.767, 17.76], [9.184, 5.568, 21.869], [3.934, 2.983, 22.974], [0.435, 8.232, 22.971], [9.276, 4.589, 17.841], [7.432, 8.233, 22.971], [0.373, 0.553, 17.8], [0.42, 7.183, 19.302], [9.204, 0.588, 19.793], [7.433, 1.732, 21.389], [0.434, 2.982, 22.972], [0.446, 1.995, 19.246], [2.184, 9.38, 23.403], [9.205, 8.323, 19.707], [0.435, 4.454, 21.583], [0.43, 1.731, 21.387], [2.184, 4.131, 23.401], [9.182, 6.937, 23.341], [7.431, 6.982, 21.386], [3.817, 5.801, 17.667], [2.04, 9.814, 17.978], [5.682, 6.939, 23.341], [9.184, 4.128, 23.394], [3.798, 0.502, 17.797], [2.186, 0.318, 21.874], [9.144, 9.742, 18.289], [5.683, 1.69, 23.344], [5.683, 5.569, 21.87], [9.883, 7.676, 15.027], [9.217, 5.794, 19.676], [7.53, 7.038, 19.256], [2.003, 4.182, 14.158], [7.433, 9.705, 21.583], [5.684, 0.319, 21.874], [9.184, 9.377, 23.395], [5.684, 4.13, 23.398], [7.443, 1.952, 19.246], [3.931, 6.98, 21.384], [7.406, 8.598, 17.962], [4.755, 8.41, 18.332], [2.239, 3.068, 19.434], [5.704, 6.023, 19.692], [3.933, 4.453, 21.584], [3.933, 8.231, 22.971], [5.705, 0.558, 19.672], [3.809, 3.099, 17.36], [7.434, 2.983, 22.972], [5.812, 9.982, 17.759], [3.928, 1.934, 19.223], [3.934, 9.703, 21.585], [2.109, 5.747, 19.69], [2.183, 4.461, 17.858], [3.862, 6.987, 19.276], [9.185, 0.318, 21.872], [0.437, 9.705, 21.585], [2.184, 5.568, 21.871], [7.433, 4.455, 21.582], [5.744, 3.069, 19.199], [5.46, 10.255, 15.916], [8.984, 4.802, 15.673], [2.207, 8.264, 19.262], [0.435, 3.34, 17.679], [9.184, 1.686, 23.344], [0.432, 6.979, 21.387], [0.405, 5.937, 17.71], [1.885, 4.988, 15.921], [7.631, 0.606, 17.773], [1.196, 7.264, 15.925], [2.21, 2.337, 14.695], [0.248, 8.554, 17.714], [2.075, 7.832, 12.207], [6.346, 4.375, 15.226], [-0.086, 0.274, 14.708], [9.383, 2.646, 12.43], [9.654, 6.036, 13.786], [1.487, 6.46, 13.771], [7.67, 3.201, 17.09], [3.868, 1.315, 15.629], [8.23, 2.609, 14.329], [6.187, 4.156, 12.598], [5.21, 7.584, 14.947], [2.349, 9.213, 16.115], [5.654, 4.54, 17.611]]}, "notes_on_the_results": {"known_limit": "Where our DFT code holds a lanthanide's 4f shell in the core, it uses pslibrary's PAW files with an added f projector. That projector was set by agreement with VASP, so a repeat in VASP isn't wholly independent. "}, "run_times": ["melt and quench of 2 cells with the learned potential PET-MAD, 64 runs (162 atoms): 1,912 to 5,877 s each on 4 vCPUs (AMD EPYC, Intel Xeon).", "r²SCAN relaxation in our DFT code, 126 runs (162 atoms): 134 to 1,678 s each on 16 vCPUs (AMD EPYC, Intel Xeon).", "HSE06 single point in our DFT code, 4 runs (162 atoms): 499 to 772 s each on 16 vCPUs (AMD EPYC)."]}